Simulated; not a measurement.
{"formula": "ZrNbSi", "space_group": "P4/nmm", "property": "relaxed structure and formation energy", "method": {"name": "r²SCAN", "program": "dft", "known_error": "On alloys and other crystals with few anions or none in our tests, it missed measured formation enthalpies by 0.05 eV per atom and volumes by 1.5% on average. Its competing phases and elements may have used any of our builds. Put on one zero, their energies agreed within 0.13 meV per atom in nine of ten, but about one magnetic run in fifty ended in another state."}, "notes": ["A learned potential took the relaxation's first steps, and DFT finished it. No distortion of lower symmetry was looked for, except any that an order of spins or orbitals brings, so the crystal may be unstable against one.", "The hull is built from a list of measured and predicted phases of these elements, in the same method. Most of those were relaxed by a learned potential and then loosely by DFT, which in a few left the potential's cell as it was.", "In our tests the cohesive energies of 22 transition metals missed by 0.4 eV per atom on average, and a compound carries its elements' errors in proportion.", "The states at the Fermi level are averaged over about 0.1 eV.", "The formation energy is relative to ω-Zr (lower in r²SCAN than its usual form), bcc Nb and diamond Si."], "values": {"formation_energy_eV_per_atom": -0.797, "energy_above_hull_meV_per_atom": 13, "cohesive_energy_eV_per_atom": 6.39, "band_gap_eV": 0.0, "states_at_fermi_level_per_eV_per_atom": 0.41, "unenhanced_sommerfeld_coefficient_mJ_per_K2_per_mol_of_atoms": 0.96, "density_g_per_cm3": 6.46, "volume_Å3_per_atom": 18.17, "magnetic_order": "none", "dimensions_of_bonding": 3, "is_polar": false, "nearest_neighbours_Å": {"Nb–Nb": 2.7, "Nb–Si": 2.73, "Zr–Si": 2.81}, "neighbours": {"Zr": "5 Si at 2.81 Å, 4 Nb at 3.32 Å and 4 Zr at 3.39 Å", "Nb": "4 Nb at 2.70 Å, 4 Si at 2.73 Å and 4 Zr at 3.32 Å [distorted cuboctahedron]", "Si": "4 Nb at 2.73 Å and 5 Zr at 2.81 Å"}, "shortest_distances_of_other_pairs_Å": {"Si–Si": 3.82}, "lowest_mixture_of_other_formulas": [{"formula": "Zr2NbSi2", "space_group": "P4/mbm", "share_of_atoms": 0.833, "formation_energy_eV_per_atom": -0.91, "structure_is_from": "OQMD"}, {"formula": "Nb", "share_of_atoms": 0.167}], "energy_above_that_mixture_meV_per_atom": -38}, "structure": {"origin_choice": 2, "cell": {"a": 3.821, "c": 7.47}, "sites": [["Zr", "2c", 0.25, 0.25, 0.3627], ["Nb", "2a", 0.75, 0.25, 0], ["Si", "2c", 0.25, 0.25, 0.7394]], "relaxed_in": "r²SCAN", "before_relaxation": {"source": "a calculated one from the Alexandria database", "space_group": "P4/nmm", "origin_choice": 2, "cell": {"a": 3.834, "c": 7.475}, "sites": [["Zr", "2c", 0.25, 0.25, 0.3627], ["Nb", "2a", 0.75, 0.25, 0], ["Si", "2c", 0.25, 0.25, 0.7382]]}}, "notes_on_the_results": {"notes": ["The crystal lies 13 meV per atom above another structure of this formula, one from OQMD in space group Pnma. That structure has a formation energy of −0.809 eV per atom and 18.1 Å³ per atom, and is listed with 12 atoms in its primitive cell. On its own mesh of k-points, that structure's gap is zero in r²SCAN.", "The relaxed crystal is itself among the listed phases, one built by analogy with a form of ZrVSi.", "No lower state came from starting with parallel spins."]}, "run_times": {"relaxation_and_ground_state": ["The learned potential PET-MAD, first guess at the structure, which DFT may not use (6 atoms): 11 s on 4 vCPUs (AMD EPYC).", "r²SCAN single point, 5 runs (6 atoms): from 6 s (294 k-points, light settings) to 11 s (810 k-points) on 4 vCPUs (Intel Xeon), summing to 47 s.", "r²SCAN relaxation (6 atoms, 384 k-points, 6 steps): 17 s on 4 vCPUs (Intel Xeon).", "r²SCAN single point with band energies (6 atoms, 400 k-points, bands at 175 k-points): 19 s on 4 vCPUs (Intel Xeon).", "Together these used 6.3 vCPU-minutes."]}}